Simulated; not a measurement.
{"fragment": "CF3", "formula": "CF3", "face": "Rh(100)", "about": "Part of a network of reactions for the thermal atomic layer deposition of Rh on itself. The slab was cut from the crystal at rev-vdW-DF2's lattice (a = 3.811 Å), and is 7.6 Å thick, with its lowest 60% of atoms held. In rev-vdW-DF2 its surface energy is 14% above that of the lowest face that was tried, (111). In rev-vdW-DF2's tests of this slab with Cl, CO and an adatom, a finer k-mesh than the energies' moved an energy of adsorption by up to 0.01 eV (0.6%), a wider cell (where the site was the same) by 0.007 eV (0.4%), and more held layers by 0.02 eV (1.1%), where the percentages are of those energies' mean size.", "method": "Plane-wave PAW DFT. rev-vdW-DF2 made the structures and vibrations, from starts that learned potentials proposed, and r²SCAN+rVV10, optB88-vdW and RPBE are single points on those structures. optB88-vdW is close kin to rev-vdW-DF2, so their agreement shows little, and RPBE has no dispersion, so it binds large fragments too weakly. A star marks what is adsorbed. Each fragment is alone in its cell on a clean face, where a film that grows is crowded and rough. Energies are electronic, with no zero-point energy unless they say so. The slab is Rh80, with its lowest 48 atoms held, in a cell of 1.16 nm² by 22.5 Å, with a dipole correction. Its k-mesh is 2×2 shifted for structures and 3×3 for energies, which are extrapolated from a Gaussian smearing of 0.2 eV. Each energy had a search for lower electronic states. rev-vdW-DF2's also tested for a magnet, and the other methods have spin only where it found one. Free molecules and solids were relaxed in rev-vdW-DF2 too, in cells and meshes of their own, and each method has one cutoff for them and the slab. Atoms count as bonded within 1.22 times the sum of their covalent radii plus 0.1 Å, and hollows of different stacking aren't told apart. Wavenumbers are with the slab held still, so by the reduced mass the stretch of a bond to one of its atoms is too low, by up to about half where that atom is much the lighter.", "search": "The learned potential PET-MAD relaxed 112 starts, which were made by docking it at random sites. It then tried 64 changes to the lowest. Another learned potential relaxed 144 more starts. DFT relaxed 2 of the proposed structures.", "known_errors": ["Against 9 binding energies of H, O and small molecules on Ru, Rh and Ir, derived from measurements, the mean absolute error was 0.33 eV (29% of the mean size) in rev-vdW-DF2, 0.49 (43%) in r²SCAN+rVV10, 0.33 (29%) in optB88-vdW and 0.29 (25%) in RPBE. In rev-vdW-DF2, all of them were too strong. RPBE's error is mostly that of NH₃ and two alkanes, which it binds too weakly or not at all. In rev-vdW-DF2, 7 differences between them of over 0.2 eV (0.61 on average) were 25% off, and 100% had the right sign. So rev-vdW-DF2 missed our pass mark (0.2 eV and 25%, with differences under 50% off and 85% right in sign). Trends between faces are barely tested. No measured case had a halogen, a precursor or a large ligand, or was on Mo or a compound.", "A random 75 early fragments were searched again, about three times as hard and from another seed. In rev-vdW-DF2 that found a state over 0.1 eV lower (3% of a mean formation energy) in 6 of them, by at most 0.8 eV. The larger ones among them had had about 50 to 65 starts on PET-MAD, where later ones have 112."], "first_starts_that_became_something_else_on_PET-MAD": {"CF* + 2 F*": 2}, "formation_energy_eV": {"reaction": "3 HF(g) + CH4(g) → CF3* + 3.5 H2(g)", "rev-vdW-DF2": 2.06, "r²SCAN+rVV10": 1.97, "optB88-vdW": 1.94, "RPBE": 2.94, "range": "1.00 eV, 45% of their mean size (0.12 eV without RPBE)", "signs": "agree"}, "in_rev-vdW-DF2": {"bonded": "C to 1 Rh", "bonds_to_the_slab_Å": {"C2–Rh(s)": [2.04]}, "own_bonds_Å": {"F1–C2": 1.37, "C2–F3": 1.37, "C2–F4": 1.38}, "bader_charge_e": -0.35, "bader_charges_e": {"F1": -0.63, "C2": 1.55, "F3": -0.63, "F4": -0.63}, "work_function_eV": {"clean": 5.37, "with_it": 5.7}, "d_band_centre_of_the_bonded_atoms_when_clean_eV": -1.69, "largest_move_of_a_slab_atom_Å": 0.09, "wavenumbers_cm-1": "11 32 36 204 207 214 483 485 679 924 966 980", "structure_Å": "F1 0.00 0.00 2.69; C2 1.12 0.54 2.12; F3 2.18 -0.10 2.71; F4 1.18 1.84 2.58; Rh(s) 1.14 0.41 0.09"}, "run_times": ["a search for a fragment's poses with the learned potential PET-MAD (84 atoms): 539 s on 16 vCPUs (AMD EPYC).", "relaxations with a learned potential, and not DFT (84 atoms): 8 s on one shared H100.", "rev-vdW-DF2 relaxation of a slab, 3 runs (80 to 84 atoms): 67 to 135 s each on 16 vCPUs (Intel Xeon).", "rev-vdW-DF2 single point on a slab, with a search for lower electronic states, 3 runs (80 to 84 atoms): 26 to 531 s each on 16 vCPUs (AMD EPYC).", "r²SCAN+rVV10 single point on a slab, with a search for lower electronic states, 2 runs (80 to 84 atoms): 301 to 309 s each on 16 vCPUs (Intel Xeon).", "optB88-vdW single point on a slab, with a search for lower electronic states, 2 runs (80 to 84 atoms): 91 to 98 s each on 16 vCPUs (AMD EPYC, Intel Xeon).", "RPBE single point on a slab, with a search for lower electronic states, 2 runs (80 to 84 atoms): 41 to 51 s each on 16 vCPUs (AMD EPYC, Intel Xeon).", "rev-vdW-DF2 force constants of an adsorbate by finite differences in the DFT code (84 atoms): 543 s on 16 vCPUs (Intel Xeon)."]}